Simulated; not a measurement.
{"material": "amorphous SiO₂/largely crystalline HfO₂ with an oxide layer of Ca, at 3.6×10¹⁴ cations/cm²", "family": "thinner and thicker dipole layers between amorphous silica and largely crystalline hafnia", "design": {"dopant": "Ca", "codopant": null, "share": 50, "cations": 4}, "added_cations_1e14_per_cm2": {"Ca": 3.63}, "method": "Learned potentials made this structure. NEP89 quenched the two films, and PET-MAD relaxed them, and then, with every mass set to 25 u, melted the middle of the stack at 5000 K, held it at 3200 K for 4.5 ps, cooled it to 1400 K in 9 ps and then to 100 K, and relaxed it. r²SCAN at 500 eV (PAW, Γ point, dipole correction) then relaxed it for up to 12 steps, towards 0.12 eV/Å. Atoms tagged 0 stayed where the potentials put them, and those tagged 2 moved as one body. The undoped stacks' and crystalline oxides' values were calculated beforehand in the DFT code, with the same PAW files. A threshold shift is the vacuum step of a blank, which is the same stack with a layer of HfO₂, less this stack's. The blank's layer has as many cations as this one. What HSE06 adds to the blank is taken from a blank with eight. No cell was tested for whether bonds still join the silica to the hafnia.", "check_against_measurements": "At this dose the method failed its check. With La, Al and Y, mean shifts from the blank were 0.165 V off, where predicting no shift gives 0.166, though the three came out in the measured order. From the stack with no layer, which wasn't the check's zero, they were 0.05 V off. The measured values were interpolated or scaled from other doses, and the other elements and quantities are unchecked at this one. No measured shift was compared for Ca.", "limits": "There is no silicon channel, gate metal or fixed charge, and the layer was put at the interface by hand. The potentials have no explicit long-range electrostatics. PET-MAD's energies favour large dipoles more than r²SCAN's do, so it probably exaggerates differences between layers. The slab's free faces can set its gap. The melt's height is fixed by an assumed volume for each oxide, which the added thickness mostly repeats.", "note": "This is one small glass. Its step scatters from glass to glass by 0.6 to 1.2 V, depending on the layer, so only the mean of many is a prediction. A state's shares are as the DFT code divides it among the atoms, and another division would give other shares.", "zero_of_the_shifts": "The blank only adds HfO₂ to HfO₂, which should shift nothing, yet its vacuum step lies 0.21 ± 0.05 V from that of the stack with no layer, for an unknown cause. So the zero of these shifts is unsure by about that much, and those from the blank were mostly more negative than the measured ones.", "threshold_shift_of_all_cells_V": {"mean": -0.455, "standard_error": 0.08, "cells": 128, "mean_from_the_stack_with_no_layer": -0.241}, "r2SCAN": {"vacuum_step_hafnia_less_silica_eV": -2.268, "slab_gap_eV": 2.33, "highest_filled_state_shares": {"O": 0.93, "Si": 0.07, "Hf": 0.0, "Ca": 0.0}, "lowest_empty_state_shares": {"O": 0.41, "Si": 0.0, "Hf": 0.59, "Ca": 0.0}, "threshold_shift_V": 0.536, "largest_force_left_eV_per_angstrom": 0.118, "dopants": {"Ca": {"effective_coordination_number": 4.49, "oxygen_bond_angstrom": 2.326, "share_of_its_oxygens_on_Si": 0.53, "share_of_its_oxygens_on_Hf": 0.65}}, "Si_O_Si_bridges": 43, "oxygens_on_one_Si": 10, "O_O_bonds": 0}, "structure_from_the_learned_potentials": {"cell_angstrom": [10.5, 10.5, 28.0], "elements": "O O O O Si O O Si Si Si O O Si O O O O Si Si O O O O O Si Si O Si O O O O O Si Si Si O Si Si Si Si O O O O O O Si O O O O O O O O O O Si Si Si O O Si O O Si O O O Si O O O O O Hf O O Hf O O O O Hf O O O O O O O Hf O Hf O Hf O O Hf O O Hf Hf Hf Hf O Hf Hf O O Hf O O Hf O O O O O O Hf Hf O Hf O O O O O Hf Hf Hf O O Hf O Hf O O Hf O O O O Ca O O Ca Ca Ca O", "tags": "10110100000110001001000101100101011111111000110110010101111011101001000121111222212212211111221112221112111221121212212121112112121222221221122211111111", "positions_angstrom": [[9.987, 8.258, 14.302], [8.428, 9.501, 7.623], [1.317, 2.406, 9.748], [1.723, 3.563, 12.051], [6.46, 1.243, 6.147], [7.629, 4.965, 14.792], [7.334, 5.438, 5.864], [0.918, 10.482, 6.661], [5.293, 10.36, 8.392], [8.407, 6.592, 6.322], [3.147, 2.494, 6.23], [6.757, 2.624, 14.192], [6.797, 8.144, 11.566], [2.041, 4.934, 6.2], [6.105, 4.55, 8.114], [6.341, 0.931, 7.739], [5.327, 0.087, 9.965], [0.314, 2.493, 8.474], [7.405, 8.448, 8.319], [1.904, 9.943, 10.286], [0.814, 1.424, 7.384], [8.409, 8.034, 5.492], [5.873, 8.886, 7.93], [4.731, 5.122, 10.359], [0.693, 5.272, 7.068], [5.114, 10.478, 12.83], [5.346, 1.423, 12.103], [3.574, 0.929, 6.275], [9.287, 2.164, 8.867], [5.334, 2.702, 9.795], [3.861, 0.274, 7.751], [3.737, 9.792, 12.335], [2.281, 0.068, 5.763], [0.602, 9.461, 9.455], [0.858, 9.077, 14.428], [1.849, 5.132, 12.367], [5.036, 4.425, 15.072], [1.549, 6.806, 9.757], [9.103, 1.316, 10.25], [6.346, 4.208, 14.124], [2.234, 10.057, 11.862], [7.872, 6.982, 7.814], [10.147, 10.115, 5.713], [5.003, 0.852, 5.477], [7.954, 7.484, 12.46], [0.278, 7.945, 9.949], [0.218, 3.897, 7.733], [5.932, 1.462, 10.608], [1.879, 1.114, 12.159], [9.927, 5.966, 6.297], [1.153, 6.205, 8.296], [3.385, 5.622, 12.535], [7.592, 0.254, 5.487], [1.297, 9.069, 12.767], [3.555, 4.084, 8.241], [7.55, 1.329, 10.625], [0.866, 0.137, 14.875], [5.925, 4.811, 12.677], [1.089, 2.272, 11.36], [6.264, 4.364, 6.482], [4.861, 5.73, 11.829], [9.824, 10.365, 9.964], [2.974, 7.34, 9.957], [4.898, 4.13, 9.154], [9.968, 2.019, 11.464], [6.743, 2.852, 6.032], [3.355, 4.049, 6.615], [1.055, 5.899, 11.139], [0.94, 9.397, 7.865], [4.732, 4.597, 5.927], [8.635, 9.6, 6.014], [7.348, 8.41, 10.001], [4.562, 9.612, 20.708], [6.353, 9.515, 12.396], [9.836, 3.317, 15.978], [6.231, 8.403, 18.334], [0.846, 4.622, 15.643], [7.331, 0.866, 22.467], [2.033, 9.61, 20.501], [0.791, 2.612, 22.09], [7.331, 7.868, 22.479], [7.478, 6.389, 16.908], [7.331, 4.361, 22.473], [4.888, 4.366, 22.516], [5.549, 2.424, 18.564], [4.887, 7.86, 22.518], [4.566, 2.614, 20.702], [8.97, 7.9, 18.947], [2.402, 5.707, 16.39], [8.679, 4.799, 18.753], [0.807, 4.377, 18.433], [6.249, 0.532, 18.37], [6.036, 2.613, 22.096], [9.809, 9.612, 20.71], [4.06, 4.51, 16.747], [1.103, 0.867, 17.933], [8.222, 4.349, 16.748], [4.889, 0.865, 22.518], [7.282, 6.121, 20.518], [6.034, 9.612, 22.099], [4.962, 0.339, 14.413], [9.692, 9.452, 17.052], [7.838, 9.653, 17.976], [0.786, 6.113, 22.092], [1.855, 2.737, 18.367], [0.255, 9.685, 18.643], [2.243, 3.149, 16.353], [3.448, 7.863, 20.987], [6.03, 6.114, 22.099], [9.989, 5.851, 16.517], [1.082, 7.788, 18.155], [8.695, 7.864, 21.001], [3.739, 1.042, 18.927], [7.281, 9.614, 20.514], [6.327, 6.361, 18.403], [4.565, 6.115, 20.699], [10.143, 4.366, 22.521], [4.728, 2.194, 16.72], [2.084, 7.866, 22.465], [3.596, 3.789, 18.717], [9.811, 6.116, 20.706], [10.292, 6.14, 18.482], [6.288, 1.387, 15.635], [9.008, 0.499, 18.923], [3.451, 4.364, 20.984], [1.969, 8.305, 15.323], [1.009, 5.311, 13.757], [2.038, 2.615, 20.501], [3.806, 9.47, 16.775], [2.084, 4.36, 22.458], [2.814, 7.63, 17.015], [3.453, 0.863, 20.985], [8.699, 4.365, 20.999], [10.144, 0.864, 22.519], [9.814, 2.616, 20.707], [0.789, 9.61, 22.091], [3.543, 8.072, 18.957], [8.701, 0.864, 20.996], [2.084, 0.861, 22.455], [4.592, 6.422, 17.288], [4.65, 9.698, 18.496], [2.035, 6.119, 20.506], [10.142, 7.861, 22.523], [7.286, 2.619, 20.512], [5.466, 7.209, 11.665], [9.729, 1.022, 16.102], [7.353, 2.536, 17.019], [5.952, 4.371, 18.028], [8.124, 7.28, 14.838], [2.908, 0.719, 15.645], [10.108, 7.51, 12.148], [7.502, 10.355, 16.062]]}, "structure_after_r2SCAN": {"cell_angstrom": [10.5, 10.5, 28.0], "elements": "O O O O Si O O Si Si Si O O Si O O O O Si Si O O O O O Si Si O Si O O O O O Si Si Si O Si Si Si Si O O O O O O Si O O O O O O O O O O Si Si Si O O Si O O Si O O O Si O O O O O Hf O O Hf O O O O Hf O O O O O O O Hf O Hf O Hf O O Hf O O Hf Hf Hf Hf O Hf Hf O O Hf O O Hf O O O O O O Hf Hf O Hf O O O O O Hf Hf Hf O O Hf O Hf O O Hf O O O O Ca O O Ca Ca Ca O", "tags": "10110100000110001001000101100101011111111000110110010101111011101001000121111222212212211111221112221112111221121212212121112112121222221221122211111111", "positions_angstrom": [[9.841, 8.612, 14.108], [8.428, 9.501, 7.623], [1.307, 2.507, 9.762], [1.596, 3.643, 12.171], [6.46, 1.243, 6.147], [7.541, 5.323, 14.662], [7.334, 5.438, 5.864], [0.918, 10.482, 6.661], [5.293, 10.36, 8.392], [8.407, 6.592, 6.322], [3.147, 2.494, 6.23], [6.672, 2.969, 14.062], [6.753, 8.223, 11.523], [2.041, 4.934, 6.2], [6.105, 4.55, 8.114], [6.341, 0.931, 7.739], [5.336, 0.107, 9.964], [0.314, 2.493, 8.474], [7.405, 8.448, 8.319], [1.955, 10.044, 10.19], [0.814, 1.424, 7.384], [8.409, 8.034, 5.492], [5.873, 8.886, 7.93], [4.663, 5.204, 10.269], [0.693, 5.272, 7.068], [5.111, 10.557, 12.829], [5.364, 1.476, 12.08], [3.574, 0.929, 6.275], [9.287, 2.164, 8.867], [5.352, 2.735, 9.814], [3.861, 0.274, 7.751], [3.742, 9.848, 12.337], [2.281, 0.068, 5.763], [0.624, 9.499, 9.448], [0.746, 9.362, 14.218], [1.771, 5.244, 12.296], [4.966, 4.833, 14.883], [1.548, 6.844, 9.724], [9.118, 1.322, 10.252], [6.286, 4.557, 13.97], [2.278, 10.149, 11.761], [7.872, 6.982, 7.814], [10.147, 10.115, 5.713], [5.003, 0.852, 5.477], [7.888, 7.502, 12.388], [0.295, 7.992, 9.935], [0.218, 3.897, 7.733], [5.955, 1.481, 10.59], [1.998, 1.221, 12.084], [9.927, 5.966, 6.297], [1.153, 6.205, 8.296], [3.308, 5.726, 12.448], [7.592, 0.254, 5.487], [1.232, 9.226, 12.599], [3.555, 4.084, 8.241], [7.568, 1.327, 10.638], [0.796, 0.431, 14.629], [5.886, 5.05, 12.498], [1.087, 2.347, 11.366], [6.264, 4.364, 6.482], [4.75, 5.913, 11.683], [9.843, 10.381, 9.972], [2.956, 7.387, 9.992], [4.898, 4.13, 9.154], [9.981, 2.013, 11.482], [6.743, 2.852, 6.032], [3.355, 4.049, 6.615], [0.994, 5.889, 11.02], [0.94, 9.397, 7.865], [4.732, 4.597, 5.927], [8.635, 9.6, 6.014], [7.362, 8.483, 9.989], [4.431, 10.08, 20.474], [6.352, 9.565, 12.454], [9.701, 3.686, 15.863], [6.092, 8.877, 18.052], [0.693, 5.008, 15.522], [7.2, 1.334, 22.234], [1.902, 10.078, 20.268], [0.66, 3.08, 21.856], [7.2, 8.336, 22.245], [7.365, 6.805, 16.771], [7.2, 4.829, 22.24], [4.756, 4.834, 22.282], [5.418, 2.888, 18.348], [4.756, 8.328, 22.285], [4.435, 3.082, 20.469], [8.855, 8.375, 18.723], [2.258, 6.091, 16.231], [8.6, 5.199, 18.588], [0.704, 4.827, 18.167], [6.089, 0.967, 18.045], [5.905, 3.081, 21.862], [9.678, 10.08, 20.477], [3.932, 4.926, 16.517], [0.96, 1.312, 17.721], [8.093, 4.75, 16.614], [4.758, 1.333, 22.285], [7.151, 6.589, 20.285], [5.903, 10.08, 21.866], [4.931, 0.532, 14.38], [9.592, 9.892, 16.823], [7.721, 10.108, 17.736], [0.655, 6.581, 21.858], [1.727, 3.16, 18.131], [0.124, 10.13, 18.415], [2.117, 3.535, 16.122], [3.317, 8.331, 20.754], [5.899, 6.582, 21.866], [9.836, 6.273, 16.324], [0.964, 8.22, 17.966], [8.564, 8.332, 20.767], [3.594, 1.499, 18.713], [7.15, 10.082, 20.281], [6.121, 6.845, 18.176], [4.434, 6.583, 20.466], [10.012, 4.834, 22.287], [4.579, 2.656, 16.507], [1.953, 8.334, 22.232], [3.467, 4.23, 18.487], [9.68, 6.584, 20.473], [10.167, 6.594, 18.264], [6.17, 1.777, 15.506], [8.869, 0.942, 18.7], [3.32, 4.832, 20.75], [1.823, 8.562, 15.11], [0.879, 5.624, 13.618], [1.906, 3.083, 20.268], [3.521, 9.94, 16.601], [1.953, 4.828, 22.225], [2.678, 8.023, 16.811], [3.322, 1.331, 20.751], [8.568, 4.833, 20.765], [10.013, 1.332, 22.285], [9.682, 3.084, 20.473], [0.658, 10.078, 21.858], [3.473, 8.473, 18.736], [8.57, 1.332, 20.762], [1.953, 1.329, 22.222], [4.472, 6.872, 16.977], [4.483, 10.155, 18.253], [1.904, 6.587, 20.272], [10.011, 8.329, 22.289], [7.155, 3.087, 20.279], [5.359, 7.392, 11.538], [9.635, 1.384, 15.748], [7.172, 2.976, 16.894], [5.808, 4.838, 17.85], [7.984, 7.663, 14.695], [2.791, 1.182, 15.338], [10.055, 7.536, 12.082], [7.461, 10.803, 15.831]]}, "run_times": ["melt and quench of 2 cells with the learned potential PET-MAD, 64 runs (152 atoms): 1,801 to 5,402 s each on 4 vCPUs (AMD EPYC, Intel Xeon).", "r²SCAN relaxation, 128 runs (152 atoms): 85 to 883 s each on 16 vCPUs (AMD EPYC, Intel Xeon).", "HSE06 single point, 4 runs (152 atoms): 352 to 643 s each on 16 vCPUs (AMD EPYC, Intel Xeon)."]}